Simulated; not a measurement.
{"formula": "MnRuPtAl", "space_group": "F-43m", "property": "magnetic moments under pressure", "method": {"name": "r²SCAN, from cells of slightly less and more volume with the shape and atoms relaxed, at 0 K", "program": "dft", "known_error": "In our tests of r²SCAN on three strongly magnetic metals, the net moment's fall with pressure was within 12% of the measured one in two of them, but three times too small in YFe₂, and in 29 crystals whose d ln m/d ln V was 1 or more, another meta-GGA found no magnetic order in half, and typically differed by a factor of two in the rest."}, "notes": ["The values leave out spin–orbit coupling.", "The remaining notes are on the crystal's structure and ground state.", "r²SCAN can give a metal moments that are too large, or that the real one lacks, and can choose the wrong order."], "caution": "The crystal's structure or ground state is in some doubt; see the notes after the results.", "structure": {"cell": {"a": 6.058}, "sites": [["Mn", "4a", 0, 0, 0], ["Ru", "4c", 0.25, 0.25, 0.25], ["Pt", "4d", 0.75, 0.75, 0.75], ["Al", "4b", 0.5, 0.5, 0.5]], "relaxed_in": "r²SCAN", "starting_structure": "a calculated one from the Alexandria database"}, "values": {"log_moment_slope_with_log_volume": 0.45, "hydrostatic_bulk_modulus_GPa": 206}, "ground_state": {"method": "r²SCAN", "program": "dft", "energy_above_hull_meV_per_atom": 45, "magnetic_order": "antiferromagnetic"}, "notes_on_the_results": {"notes": ["With 2% less and more volume (steps of 0.02 in ln V), and the shape and atoms relaxed, in the same magnetic order, the pressure changes by +4.31 and −3.92 GPa, which is a bulk modulus of 206 GPa.", "The integral of the spin density's size, which is 1.18 μB per atom, changes by −0.90% when squeezed and by +0.91% when stretched, so d ln m/d ln V is 0.45.", "The remaining notes are on the crystal's structure and ground state.", "In its magnetic order, a distortion shifts atoms by up to 0.03 Å, which is averaged out in the structure that is given."]}, "run_times": {"this_property": ["r²SCAN relaxation in a fixed cell, 5 runs (16 atoms, 432 k-points, spin-polarised): from 13 s (1 step) to 1.9 min (5 steps) on 16 vCPUs, summing to 5.1 min."]}}